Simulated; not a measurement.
{"kind": "the pinning of a ferroelectric domain wall by a point defect", "material": "Hf₀.₅Zr₀.₅O₂ (ordered, in planes that alternate along c)", "phase": "the polar orthorhombic phase (Pca2₁), with its long axis a, its polar and spacer layers of oxygen stacked along b, and its polar axis c. Its non-polar parent is taken as the cubic fluorite", "condition": "on its own relaxed lattice", "wall": "180° wall on (010), with the tetragonal pattern reversed and the polar layers in register, which is locally Pbca", "domains": "B is A under the operation (a,b,−c) about a cation's site of the cubic fluorite. The tetragonal pattern is the oxygen columns' alternating shift along a.", "route": "As the wall moves, the threefold oxygens pass through the cations' plane, into the next tetrahedron along c. A layer that is half switched shears towards the monoclinic phase, and isn't counted as a form of this wall.", "defect": "an interstitial Li, with a charge of +1", "site": "at (0, 0, 0.5) of the non-polar parent's cell", "method": "Plane-wave PAW DFT at 0 K, with no applied field and no zero-point energy, in our DFT code, whose builds are named with the runs below. The main method is r²SCAN+rVV10, on whose forces the structures were relaxed. The periodic cell has 168 sites and two walls, and is 35 Å long. Its vectors are held at the clean cell's, midway through a step. The defect repeats every 7.3 Å along the wall, one to 53 Å², and every energy is for that area. A uniform background balances its charge, with no correction. Its images make a charged sheet, whose field can attract a wall that is more polarisable than a domain. One wall was put at 4 places, 5.0 Å apart. At each, the defect began on its own site, wherever the switching had carried that, and its diffusion wasn't searched. Deep in a domain the defect lies 11.3 Å or more from either wall. Each time DFT relaxed it, the learned potential PET-MAD then relaxed 11 shaken copies, and DFT tried the lowest other forms that it found, and those from the wall's other places, if any. PET-MAD also relaxed up to 14 starts each time with one nearby oxygen moved by about 1 Å. DFT tried up to three low forms from those, and any like forms from the other places, short of a hop, which lowered none of the structures. A wall's stated distance leaves out any slide or lean of under a fifth of a step. At its lowest place, the host's moves and any empty site count from a clean cell whose wall lies only about there, which can shift them by 0.1 Å or more. A climbing elastic band joins each place to the next. It began on the clean wall's path, and on another too where PET-MAD found a lower one from other orders of the moving rows. The values in r²SCAN, PBEsol, LDA and HSE06 are single points on the main method's structures, stretched to each one's own lattice, which tend to agree better than separate relaxations would. Our DFT code's energies are on a shifted 2×2×1 k-mesh, at a cutoff of 540 eV (510 in HSE06). Its search for lower electronic states was on for each of those points, which were closed shells, without spin.", "numerical_checks": "For 55 cases in AlN, GaN and ZnO, a cell of 1.5 or 2 times the area, with longer columns, changed 54 bindings by 0.012 eV on average (7% of their mean size, and 0.15 eV at most, though some under 0.04 eV rose by half or more), and one by 0.22 eV, or 46% (GaN's N vacancy with a charge of +3, which took another form in the wider cell). But the barrier through the defect, less the clean wall's, fell in 46 of the 47 that have one, on average by about 100% of its mean size, and in nine enough to change its sign. For three defects in PbTiO₃, at 2.25 times the area, those two changes were 27% and 87%. For six at HfO₂'s Pbca wall, at twice the area, they were 7% and 104%, and for a charged vacancy the second changed sign. At another of HfO₂'s (010) walls three bindings fell by 8 to 38%, most for a charged vacancy that had held the wall partway through a step. So barriers, and such bindings, hold only for the cell that is named. Other walls of fluorites, and the niobates, hadn't been compared so. In 16 cases VASP's bindings on the same structures differed by 4% on average. Three times as many shaken copies changed none of 15 defects in AlN, HfO₂ and PbTiO₃ by over 1 meV, but shakes can miss a lower form altogether. Only fluorites can have had such starts, and the method says if they did. ", "series": ["The 180° wall on (010), with the tetragonal pattern reversed and the polar layers in register, which is locally Pbca, moving so that the threefold oxygens pass through the cations' plane, into the next tetrahedron along c, in Hf₀.₅Zr₀.₅O₂ (ordered, in planes that alternate along c), on its own relaxed lattice, with a defect at (0, 0, 0.5) of the non-polar parent's cell, in a supercell of 168 sites, changing the defect", "The 180° wall on (010), with the tetragonal pattern reversed and the polar layers in register, which is locally Pbca, moving so that the threefold oxygens pass through the cations' plane, into the next tetrahedron along c, with an interstitial Li, with a charge of +1, at (0, 0, 0.5) of the non-polar parent's cell, in a supercell of 168 sites, changing the crystal"], "lab_check": "No measured wall energy, barrier or binding energy was found for HfO₂ or ZrO₂, so these values are unchecked. Of the first twelve 180° walls calculated in Hf₀.₅Zr₀.₅O₂, the main method's lowest is the one that is locally Pbca, which is the one that has been imaged (PMC8814215). That is a weak test, since earlier calculations agree. A preprint's line scans find more La at two of HfO₂'s walls than in the domains (arXiv:2603.15041), and our mark, set beforehand, was that La paired with a vacancy binds by over 0.05 eV at more than half of the walls. It does so at four of the six that were calculated, one of them by only 0.07 eV, and the other two give no binding, since the vacancy hops. That too is weak, as it tests only a sign, and our rule for telling a hop was settled after those runs.", "frame": "The wall lies in the xy plane, with the domain A above it and B below, and a step moves it upwards, so that B grows. From the non-polar parent, A's cations are shifted against its anions towards +x, and B's towards −x, and at a 90° wall both towards +z as well. A row is a line of atoms along x.", "meanings": "The binding energy is how far the lowest of the wall's places lies below the defect deep in the domain that it prefers. It's about zero or negative for a defect that repels the wall. The highest climb is the largest rise from any place to a later one as the wall passes, where steps beyond those calculated are taken to have the clean barrier.", "binding_energy_eV": {"r²SCAN+rVV10": -0.002, "r²SCAN": -0.002, "PBEsol": -0.002, "LDA": -0.001, "HSE06": -0.002}, "energy_deep_in_B_less_that_deep_in_A_eV": {"r²SCAN+rVV10": 0.0, "r²SCAN": 0.0, "PBEsol": 0.0, "LDA": 0.0, "HSE06": 0.0}, "clean_wall's_barrier_eV": {"r²SCAN+rVV10": 0.743, "r²SCAN": 0.774, "PBEsol": 0.729, "LDA": 0.766, "HSE06": 0.849}, "barrier_of_the_step_through_the_defect_upwards_and_downwards_eV": {"r²SCAN+rVV10": [0.808, 0.781], "r²SCAN": [0.807, 0.775], "PBEsol": [0.775, 0.749], "LDA": [0.82, 0.801], "HSE06": [0.851, 0.821]}, "highest_climb_to_pass_the_defect_upwards_and_downwards_eV": {"r²SCAN+rVV10": [0.888, 0.888], "r²SCAN": [0.927, 0.927], "PBEsol": [0.873, 0.873], "LDA": [0.899, 0.899], "HSE06": [1.009, 1.008]}, "agreement": "Every method puts the defect's binding energy to the wall within 0.02 of zero. The methods disagree on the sign of the barrier of the step through the defect, as the mean of its two directions, less the clean wall's, and span 125% of the largest value. The methods agree on the sign of the highest climb to pass the defect, in the harder direction, less the clean wall's barrier, and span 16% of the largest value.", "as_the_wall_passes": {"states": ["defect deep in A", "wall 8.8 Å below the defect", "top of band 1", "wall 3.8 Å below the defect", "top of band 2", "wall 1.2 Å above the defect", "top of band 3", "wall 6.3 Å above the defect", "defect deep in B"], "energies_eV": {"r²SCAN+rVV10": [0.0, 0.002, 0.822, 0.037, 0.845, 0.065, 0.888, 0.01, 0.0], "r²SCAN": [0.0, 0.002, 0.859, 0.036, 0.843, 0.068, 0.927, 0.01, 0.0], "PBEsol": [0.0, 0.002, 0.807, 0.034, 0.809, 0.06, 0.873, 0.009, 0.0], "LDA": [0.0, 0.001, 0.838, 0.032, 0.852, 0.051, 0.899, 0.008, 0.0], "HSE06": [0.0, 0.002, 0.94, 0.037, 0.888, 0.068, 1.009, 0.011, 0.0]}}, "in_r²SCAN+rVV10": {"clean_wall_energy_mJ_per_m2": -31, "single_domain": {"lattice_Å": {"a": 5.251, "b": 5.039, "c": 5.063}, "change_of_polarisation_as_the_wall_passes_by_Berry_phases_µC_per_cm2": 134.4}, "deep_in_A": {"an interstitial Li": {"distances_to_the_nearest_counter_ions_Å": [1.74, 1.92, 1.93, 1.99, 2.08, 2.69, 2.96, 3.15], "Bader_charge": 0.86}, "furthest_move_of_a_host_atom": "Zr, by 0.18 Å"}, "deep_in_B": {"an interstitial Li": {"distances_to_the_nearest_counter_ions_Å": [1.74, 1.92, 1.93, 1.99, 2.08, 2.69, 2.96, 3.15], "Bader_charge": 0.86}, "furthest_move_of_a_host_atom": "Zr, by 0.18 Å"}, "at_the_lowest_of_the_wall's_places": {"an interstitial Li": {"distances_to_the_nearest_counter_ions_Å": [1.74, 1.92, 1.93, 1.99, 2.08, 2.69, 2.97, 3.15], "Bader_charge": 0.86}, "furthest_move_of_a_host_atom": "Zr, by 0.18 Å"}}, "from_the_last_filled_level_to_the_first_empty_one_on_the_k-mesh_deep_in_A_deep_in_B_and_at_the_lowest_place_eV": {"about": "The charged sheet bends the bands across this cell, which can narrow these by 1 eV or more, and in a squat cell its images can widen them. So they're neither the crystal's gap nor a lone defect's level.", "r²SCAN+rVV10": [4.38, 4.38, 4.38], "HSE06": [5.46, 5.46, 5.46], "with_the_walls_and_no_defect": {"r²SCAN+rVV10": 4.6, "HSE06": 5.72}}, "structure_in_r²SCAN+rVV10": {"about": "The atoms within 3.9 Å of the defect at the lowest of the wall's places, in Å from it.", "atoms": ["Li 0.000 0.000 0.000", "O 0.847 1.340 -0.713", "O -1.174 -0.826 1.278", "O 1.316 -0.591 1.278", "O 0.773 -1.277 -1.310", "O -1.627 -0.080 -1.294", "Zr 0.109 -2.351 0.362", "Zr 0.135 0.497 -2.500", "Hf -2.486 0.757 0.359", "O -1.159 1.777 1.660", "Hf 2.656 0.768 0.347", "Zr 0.089 0.452 2.774", "O 1.373 2.016 1.687", "Zr 0.089 3.095 0.326", "O -1.772 2.527 -0.650", "O -1.708 -2.764 -0.669", "O 3.360 -0.120 -1.337", "Hf -2.393 -1.822 -2.348"]}, "run_times": ["r²SCAN+rVV10 relaxation of the unit cell in our DFT code, with starts or steps proposed by the learned potential PET-MAD, and its Berry phases (12 atoms): 55 s on 8 vCPUs (AMD EPYC).", "r²SCAN+rVV10 relaxations and elastic bands of a clean wall in our DFT code, with starts or steps proposed by the learned potential PET-MAD (84 atoms): 2,424 s on 8 vCPUs (AMD EPYC).", "r²SCAN+rVV10 single points in our DFT code, with a search for lower electronic states (84 atoms): 437 s on 8 vCPUs (AMD EPYC).", "r²SCAN+rVV10 relaxations and elastic bands of the clean wall in the defect's cell, in our DFT code, with starts or steps proposed by the learned potential PET-MAD (168 atoms): 2,375 s on 16 vCPUs (AMD EPYC).", "r²SCAN+rVV10 relaxations of the defect with the wall at one place, in our DFT code, with starts or steps proposed by the learned potential PET-MAD, 6 runs (169 atoms): 201 to 554 s each on 16 vCPUs (Intel Xeon).", "r²SCAN+rVV10 relaxations in our DFT code, where the defect's forms at the wall's places differed, from each other's: 11 s on 16 vCPUs (Intel Xeon).", "a search by the learned potential PET-MAD for forms of the defect with one anion moved far, and r²SCAN+rVV10 relaxations in our DFT code of any low ones, 6 runs: 100 to 281 s each on 16 vCPUs (AMD EPYC, Intel Xeon).", "r²SCAN+rVV10 elastic bands of one step of the wall, in our DFT code, with starts or steps proposed by the learned potential PET-MAD, 3 runs (169 atoms): 1,109 to 2,222 s each on 16 vCPUs (AMD EPYC, Intel Xeon).", "r²SCAN+rVV10 single points in our DFT code, with a search for lower electronic states, 2 runs (168 to 169 atoms): 890 to 4,873 s each on 16 vCPUs (AMD EPYC, Intel Xeon).", "r²SCAN relaxation of the unit cell in our DFT code, with starts or steps proposed by the learned potential PET-MAD, and its Berry phases (12 atoms): 61 s on 8 vCPUs (AMD EPYC).", "r²SCAN single points in our DFT code, with a search for lower electronic states, 2 runs (168 to 169 atoms): 510 to 4,555 s each on 16 vCPUs (AMD EPYC, Intel Xeon).", "PBEsol relaxation of the unit cell in our DFT code, with starts or steps proposed by the learned potential PET-MAD, and its Berry phases (12 atoms): 62 s on 8 vCPUs (AMD EPYC).", "PBEsol single points in our DFT code, with a search for lower electronic states, 2 runs (168 to 169 atoms): 117 to 214 s each on 16 vCPUs (AMD EPYC).", "LDA relaxation of the unit cell in our DFT code, with starts or steps proposed by the learned potential PET-MAD, and its Berry phases (12 atoms): 55 s on 8 vCPUs (AMD EPYC).", "LDA single points in our DFT code, with a search for lower electronic states, 2 runs (168 to 169 atoms): 130 to 558 s each on 16 vCPUs (AMD EPYC).", "HSE06 relaxation of the unit cell in our DFT code, with starts or steps proposed by the learned potential PET-MAD (12 atoms): 60 s on 8 vCPUs (AMD EPYC).", "HSE06 single points in our DFT code, with a search for lower electronic states (168 atoms): 93 s on one H200.", "HSE06 single points in our DFT code, with a search for lower electronic states (169 atoms): 7,952 s on 16 vCPUs (Intel Xeon)."]}